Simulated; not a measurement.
{"step": "H2* → 2 H*", "covered_by": "N*, 6 in the cell, or 5.8 a nm²", "face": "Ir(111)", "about": "Part of a network of reactions for the thermal atomic layer deposition of Ir on itself. The slab was cut from the crystal at rev-vdW-DF2's lattice (a = 3.859 Å), and is 11.1 Å thick, with its lowest 67% of atoms held. In rev-vdW-DF2's tests of this slab with Cl, CO and an adatom, a finer k-mesh than the energies' moved an energy of adsorption by up to 0.02 eV (1.0%), a wider cell (where the site was the same) by 0.05 eV (2.3%), and more held layers by 0.06 eV (2.9%), where the percentages are of those energies' mean size.", "method": "Plane-wave PAW DFT in our DFT code. rev-vdW-DF2 made the structures and vibrations, from starts that learned potentials proposed, and r²SCAN+rVV10, optB88-vdW and RPBE are single points on those structures. optB88-vdW is close kin to rev-vdW-DF2, so their agreement shows little. RPBE has no dispersion, so it binds large fragments too weakly, to the slab and to each other. A star marks what is adsorbed. Energies are electronic, with no zero-point energy unless they say so. PET-MAD ran with D3 dispersion. The slab is Ir96, with its lowest 64 atoms held, in a cell of 1.03 nm² by 27.5 Å, with a dipole correction. Its k-mesh is 2×2 shifted for structures and 3×3 shifted for energies, which are extrapolated from a Gaussian smearing of 0.2 eV. Each energy had a search for lower electronic states. rev-vdW-DF2's also tested for a magnet, and the other methods have spin only where it found one. In a bond or a structure the slab's atoms are marked (s) and the layer's (l), and z is from the slab's highest atom under the layer alone. Atoms count as bonded within 1.22 times the sum of their covalent radii plus 0.1 Å, and hollows of different stacking aren't told apart. Wavenumbers are with the slab held still, so by the reduced mass the stretch of a bond to one of its atoms is too low, by up to about half where that atom is much the lighter. The layer is held still too, so the stretch of a heavy atom's bond to one of its light atoms can be several times too low. The layer's copies are spectators, and whatever the equation names is added to them. Every structure has that same count, which stay whole on the slab but are arranged anew, and its energy is taken against the layer alone, as its own search arranged it, which needn't be the lowest way. What is added can squeeze the spectators into the rest of a small cell, which can cost more than on a wide face at this coverage. Only a metal atom that is added, bare or in a complex, may bond to spectators, and not if one of its ligands is their like. Any other bond to one counts as another species, and so as another step. Whether such a layer would form, or last at a process's temperature, isn't tested here. Each reactant and product is at its lowest found, in a cell of its own with the whole layer. But H2* was sought by landing the free molecule, so a lower form may lie behind a barrier. A path may pass through such a form, and the values still count from the given one.", "the_layer_alone_in_rev-vdW-DF2": {"copies_by_their_bonds": {"N to 3 Ir": 6}}, "search": "The learned potential PET-MAD began 18 scans and 40 guesses with the bonds half made, tried tops in 64 further arrangements of the spectators, and refined the lowest. DFT tried 2 of its lowest paths, and a lower one may exist. Moves between sites, of the spectators too, are taken to be faster than the step.", "known_errors": ["Against 15 barriers of small molecules on Ru, Rh, Ir and NiAl, derived from measurements (three are those of functionals that match molecular beams, one of them RPBE), the mean absolute error was 0.41 eV (46% of the mean size) in rev-vdW-DF2, 0.50 (55%) in r²SCAN+rVV10, 0.35 (39%) in optB88-vdW and 0.16 (18%) in RPBE. On average rev-vdW-DF2 put the 7 from the gas 0.56 eV (77%) too low, the 5 splittings on the surface 0.29 eV (31%) too low and the 3 recombinations 0.28 eV (22%) too high. In rev-vdW-DF2, 29 differences between them of over 0.2 eV (0.87 on average) were 58% off, and 86% had the right sign. So rev-vdW-DF2 missed our pass mark (0.2 eV and 25%, with differences under 50% off and 85% right in sign). RPBE met it. Trends between faces are barely tested. No measured case had a halogen, a precursor or a large ligand, or was on Mo or a silicide.", "That check is of clean faces. Among spectators only two values were checked, water's binding among O on Ru and CO's barrier to burning among O on Rh (with 0.44 of a layer, against the measured 0.5), and the mean absolute error was 0.18 eV (20% of the mean size) in rev-vdW-DF2, 0.33 (37%) in r²SCAN+rVV10, 0.18 (21%) in optB88-vdW and 0.27 (30%) in RPBE. These are too few for a pass.", "A lower arrangement may exist. A fragment that is no step's reactant has seldom had such a start.", "Of 161 random states and tops on covered faces, a search twice as long from another seed found one lower by over 0.1 eV for 29 (18%), by 1.12 eV at most, and only a higher one for 25. It found one for 1 of the 2 that had none.", "In 14 random cases with no spin in the narrower cells, VASP's r²SCAN+rVV10 gave the saddles' heights over their two ends within 0.008 eV of this program's on average (1.0% of their mean size), and 0.04 eV at worst."], "outcome": "The top is a saddle that was converged on DFT's forces, with a negative curvature along its mode. DFT relaxations from its two sides gave the structures before and after it. Those could stop at 0.05 eV/Å, so either may be a shelf and no true minimum. The saddle's mode hardly changes the reacting H–H distance, so it's mainly another motion, such as a turn, a slide or an approach to the slab.", "top_above_the_reactants_eV": {"covered": {"rev-vdW-DF2": 0.02, "r²SCAN+rVV10": -0.02, "optB88-vdW": 0.04, "RPBE": 0.12, "range": "0.14 eV, of values near zero (0.06 eV without RPBE)"}, "clean": {"rev-vdW-DF2": 0.06, "r²SCAN+rVV10": 0.0, "optB88-vdW": 0.07, "RPBE": 0.16}}, "top_above_the_free_molecule_eV": {"covered": {"rev-vdW-DF2": -0.05, "r²SCAN+rVV10": -0.12, "optB88-vdW": -0.04, "RPBE": 0.16, "range": "0.28 eV, of values near zero (0.08 eV without RPBE)", "signs": "differ, but only by RPBE's"}, "clean": {"rev-vdW-DF2": 0.01, "r²SCAN+rVV10": -0.06, "optB88-vdW": 0.01, "RPBE": 0.18}}, "top_above_the_products_eV": {"covered": {"rev-vdW-DF2": 0.88, "r²SCAN+rVV10": 1.06, "optB88-vdW": 0.78, "RPBE": 0.75, "range": "0.31 eV, 36% of their mean size (0.28 eV without RPBE)"}, "clean": {"rev-vdW-DF2": 1.01, "r²SCAN+rVV10": 1.19, "optB88-vdW": 0.95, "RPBE": 0.93}}, "reaction_energy_eV": {"covered": {"rev-vdW-DF2": -0.85, "r²SCAN+rVV10": -1.08, "optB88-vdW": -0.74, "RPBE": -0.63, "range": "0.45 eV, 55% of their mean size (0.34 eV without RPBE)", "signs": "agree"}, "clean": {"rev-vdW-DF2": -0.96, "r²SCAN+rVV10": -1.18, "optB88-vdW": -0.88, "RPBE": -0.77}}, "rise_of_the_top_from_the_clean_face_eV": {"rev-vdW-DF2": -0.06, "r²SCAN+rVV10": -0.06, "optB88-vdW": -0.05, "RPBE": -0.02, "range": "0.04 eV, of values near zero (0.01 eV without RPBE)", "signs": "too near zero to tell"}, "rates": {"about": "By transition-state theory, at kT/h over the highest in free energy of the top and the two sides, with no tunnelling, diffusion or count of equivalent paths. Where two fragments meet, a constant is per site, and is to be multiplied by both coverages. The adsorbate's atoms vibrate harmonically on a rigid slab, with imaginary modes and those under 50 cm⁻¹ raised to that, which understates the entropy of what is loosely bound. They leave out the layer's own vibrations and the entropy of its arrangements.", "°C": [200, 300, 400], "forward": {"rev-vdW-DF2_zero_point_change_to_the_top_eV": 0.01, "rev-vdW-DF2_prefactor_over_the_top_at_300_°C_per_s": "3.5e+11", "log10_rate_constant_per_s": {"rev-vdW-DF2": [11.2, 11.3, 11.3], "r²SCAN+rVV10": [11.8, 11.7, 11.7], "optB88-vdW": [11.1, 11.1, 11.2], "RPBE": [10.3, 10.5, 10.6], "range": [1.5, 1.2, 1.1], "range_without_RPBE": [0.7, 0.6, 0.5]}}, "backward": {"rev-vdW-DF2_zero_point_change_to_the_top_eV": -0.09, "rev-vdW-DF2_prefactor_over_the_top_at_300_°C_per_s": "3.4e+14", "log10_rate_constant_per_s": {"rev-vdW-DF2": [5.9, 7.6, 8.8], "r²SCAN+rVV10": [4.0, 6.0, 7.4], "optB88-vdW": [7.0, 8.4, 9.5], "RPBE": [7.3, 8.7, 9.7], "range": [3.3, 2.7, 2.3], "range_without_RPBE": [3.0, 2.4, 2.1]}}, "from_the_gas": {"about": "Of an ideal gas that is trapped at every collision, and then either leaves or takes this step, on 15 sites a nm². It assumes a free way to where the path begins, which may be a ready hole in the layer, so the real chance may be orders of magnitude lower.", "collisions_per_site_and_s_at_10_Pa": [57000.0, 52000.0, 48000.0], "log10_chance_per_collision_if_the_way_in_is_free": {"rev-vdW-DF2": [-0.2, -0.2, -0.2], "r²SCAN+rVV10": [0.0, -0.1, -0.1], "optB88-vdW": [-0.2, -0.2, -0.2], "RPBE": [-2.0, -1.6, -1.2], "range": [2.0, 1.5, 1.1], "range_without_RPBE": [0.2, 0.1, 0.1]}}}, "in_rev-vdW-DF2": {"apart": {"H2*": "it lies clear of the slab", "H*": "H to 1 Ir"}, "along_the_path": {"before": {"eV_against_the_top_on_the_structures_mesh": -0.02, "parting_H1–H2_Å": 0.75, "bonded": "it lies clear of the slab"}, "top": {"eV_against_the_top_on_the_structures_mesh": 0.0, "parting_H1–H2_Å": 0.76, "bonded": "no bond to the slab"}, "after": {"eV_against_the_top_on_the_structures_mesh": -0.42, "parting_H1–H2_Å": 1.79, "bonded": "H to 2 Ir; H to 1 Ir"}}, "at_the_top": {"bonds_to_the_slab_Å": "none, and the nearest contact is 2.54 Å", "own_bonds_Å": {"H1–H2": 0.76}, "bader_charge_e": 0.02, "bader_charges_e": {"H1": 0.02, "H2": 0.01}, "work_function_eV": {"the_layer_alone": 6.12, "with_it": 5.97}, "wavenumbers_cm-1": "175i 53i 200 221 243 4109", "to_the_nearest_spectators_Å": ["H2–N(l) 3.11", "H1–N(l) 3.30", "H1–N(l) 3.33"], "structure_Å": "H1 0.00 0.00 2.39; H2 -0.70 -0.30 2.34; N(l) -3.17 -1.69 1.06; N(l) 2.39 -1.85 1.06; N(l) -0.24 3.05 1.06"}}, "notes": ["On the clean face, the saddle's mode hardly changes the reacting H–H distance, so it's mainly another motion, such as a turn, a slide or an approach to the slab."], "doubts": ["Some of these results are doubtful; see the notes after them."], "notes_on_the_results": {"doubts": ["H2* has an imaginary mode, of 108i cm⁻¹, so a lower structure may lie near.", "The clean face's top has a second imaginary mode, of 129i cm⁻¹, so a lower structure may lie near."]}, "run_times": ["a search for a fragment's layers with the learned potential PET-MAD (116 atoms): 1,474 s on 16 vCPUs (AMD EPYC).", "anneals by molecular dynamics, and relaxations with a learned potential, and not DFT (102 atoms): 120 s on one shared H100.", "relaxations with a learned potential, and not DFT (102 atoms): 1 s on one shared H100.", "rev-vdW-DF2 relaxation of a slab in our DFT code, 4 runs (102 atoms): 79 to 98 s each on 16 vCPUs (AMD EPYC).", "rev-vdW-DF2 single point on a slab in our DFT code, with a search for lower electronic states, 3 runs (102 to 104 atoms): 48 to 541 s each on 16 vCPUs (AMD EPYC).", "a search for a fragment's poses with the learned potential PET-MAD (98 atoms): 132 s on 16 vCPUs (AMD EPYC).", "a search for a step's saddles with the learned potential PET-MAD, 2 runs (98 to 104 atoms): 1,114 to 2,314 s each on 16 vCPUs (AMD EPYC).", "a search for a fragment's poses among spectators with the learned potential PET-MAD (104 atoms): 309 s on 16 vCPUs (AMD EPYC).", "rev-vdW-DF2 search for a saddle and its ends in our DFT code, with the learned potential PET-MAD choosing the steps (104 atoms): 2,509 s on 16 vCPUs (Intel Xeon).", "r²SCAN+rVV10 single point on a slab in our DFT code, with a search for lower electronic states, 2 runs (102 to 104 atoms): 267 to 365 s each on 16 vCPUs (AMD EPYC).", "optB88-vdW single point on a slab in our DFT code, with a search for lower electronic states, 2 runs (102 to 104 atoms): 83 to 240 s each on 16 vCPUs (AMD EPYC, Intel Xeon).", "RPBE single point on a slab in our DFT code, with a search for lower electronic states, 2 runs (102 to 104 atoms): 47 to 123 s each on 16 vCPUs (AMD EPYC, Intel Xeon).", "rev-vdW-DF2 force constants of an adsorbate by finite differences in our DFT code (104 atoms): 294 s on 16 vCPUs (AMD EPYC)."]}